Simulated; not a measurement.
{"formula": "La2GaAl2Si", "space_group": "P-6m2", "property": "electric field gradients and quadrupole couplings", "method": {"name": "r²SCAN", "program": "dft", "known_error": "In our tests on 74 crystals, 83 quadrupole couplings of various elements lay typically 10% from the measured ones, and within 25% four times in five, though small ones can be far off."}, "notes": ["The gradients are for atoms at rest. Vzz is the tensor's principal value of largest size. A coupling is the size of eQVzz/h, for the isotope's tabulated quadrupole moment Q (Stone, IAEA, INDC(NDS)-0833, 2021). A site's number counts its element's sites in the structure's order."], "caution": "Some of these results are doubtful; see the notes after them.", "values": {"sites": {"La": {"Vzz_1e21_V_per_m2": 3.62, "asymmetry": 0.0, "isotope": "139La", "quadrupole_coupling_size_MHz": 18.0, "highest_NQR_line_MHz": 3.86}, "Ga": {"Vzz_1e21_V_per_m2": 2.56, "asymmetry": 0.0, "isotope": "69Ga", "quadrupole_coupling_size_MHz": 10.6, "highest_NQR_line_MHz": 5.29}, "Al1": {"Vzz_1e21_V_per_m2": 0.64, "asymmetry": 0.0, "Vzz_axis": "along c", "isotope": "27Al", "quadrupole_coupling_size_MHz": 2.27, "highest_NQR_line_MHz": 0.68}, "Al2": {"Vzz_1e21_V_per_m2": -0.67, "asymmetry": 0.0, "Vzz_axis": "along c", "isotope": "27Al", "quadrupole_coupling_size_MHz": 2.38, "highest_NQR_line_MHz": 0.713}, "Si": {"Vzz_1e21_V_per_m2": -1.23, "asymmetry": 0.0}}}, "structure": {"cell": {"a": 4.298, "c": 8.947}, "sites": [["La", "2g", 0, 0, 0.2517], ["Ga", "1c", "1/3", "2/3", 0], ["Al", "1e", "2/3", "1/3", 0], ["Al", "1f", "2/3", "1/3", 0.5], ["Si", "1d", "1/3", "2/3", 0.5]], "relaxed_in": "r²SCAN", "starting_structure": "a calculated one, made by putting other elements into a structure from the Materials Project or the Crystallography Open Database and relaxing it with the learned potential PET-OMat"}, "ground_state": {"method": "r²SCAN", "program": "dft", "energy_above_hull_meV_per_atom": 0, "magnetic_order": "none"}, "notes_on_the_results": {"notes": ["By Löwdin's projections, Al1's p orbital along the axis of Vzz holds 0.81 electrons, and the two across it 0.72 each on average; Al2's p orbital along the axis of Vzz holds 0.87 electrons, and the two across it 0.69 each on average. These counts move charge from anions to cations, so they compare only between sites with like neighbours, and to about 0.03 electron. In our tests an imbalance of under 0.2 electron followed the gradient poorly.", "At La, Ga and Si, a coarser mesh of k-points may change the gradient by up to a quarter, or by 0.04 × 10²¹ V/m² where it is small."]}, "run_times": {"this_property": ["r²SCAN single point with electric field gradients, 2 runs (6 atoms): 20 s (1,575 k-points) and 29 s (3,249 k-points) on 4 vCPUs (AMD EPYC).", "r²SCAN single point (6 atoms, 864 k-points): 19 s on 4 vCPUs (AMD EPYC).", "Together these used 4.5 vCPU-minutes."]}}